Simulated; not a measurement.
{"formula": "AgBi2O3F", "space_group": "P2_1/m", "property": "effective masses", "method": {"name": "r²SCAN+rVV10 without spin–orbit coupling or phonons, as the bare bands' conductivity masses, averaged over each edge's carriers at 300 K", "program": "The DFT code and BoltzTraP2 26.3.1", "known_error": "Without spin–orbit coupling, masses in compounds of Tl, Pb, Bi, Po or At can be far off, and in our tests on two lead chalcogenides were about four times the measured ones or more."}, "notes": ["A carrier's mass is the harmonic mean over directions.", "The distance to the next band is the least at one k-point, among the states within 0.1 eV of the edge.", "Spin–orbit coupling on its heavy atoms can change the masses markedly.", "Coordinates of k are in the reciprocal axes of the conventional cell.", "The remaining notes are on the crystal's structure and ground state.", "r²SCAN+rVV10 puts Cu's and Ag's filled d levels too high, so such a compound's gap is typically 0.8 to 1.5 eV too narrow, and can close.", "With spin–orbit coupling a gap in r²SCAN+rVV10 is usually too narrow, so it needn't be nearer the real one than the gap without."], "values": {"electron_mass_mₑ": 0.8, "electron_masses_by_direction_mₑ": {"along b": 0.49, "at 2° from c": 0.79, "at 2° from the normal to the bc plane": 2.4}, "electron_density_of_states_mass_mₑ": 0.97, "effective_density_of_conduction_states_at_300_K_per_cm3": 2.4e+19, "conduction_bottom_at": "zone-boundary point k = (0.5, 0, −0.5)", "distance_to_the_next_conduction_band_eV": 0.77, "hole_mass_mₑ": 1.2, "hole_masses_by_direction_mₑ": {"normal to the ab plane": 0.59, "along b": 1.8, "along a": 3.8}, "hole_density_of_states_mass_mₑ": 1.5, "effective_density_of_valence_states_at_300_K_per_cm3": 4.5e+19, "valence_top_at": "zone-boundary point k = (0.5, 0, 0)", "distance_to_the_next_valence_band_eV": 0.91}, "structure": {"cell": {"a": 7.61, "b": 3.542, "c": 8.478, "beta": 100.89}, "sites": [["Ag", "2e", 0.0587, 0.25, 0.3776], ["Bi", "2e", 0.1947, 0.25, 0.9851], ["Bi", "2e", 0.5783, 0.25, 0.3243], ["O", "2e", 0.3146, 0.25, 0.5308], ["O", "2e", 0.8053, 0.25, 0.2111], ["O", "2e", 0.9161, 0.25, 0.8816], ["F", "2e", 0.5188, 0.25, 0.8729]], "relaxed_in": "r²SCAN+rVV10", "starting_structure": "a calculated one from the Open Quantum Materials Database"}, "ground_state": {"method": "r²SCAN+rVV10", "program": "dft", "energy_above_hull_meV_per_atom": 50, "magnetic_order": "none"}, "run_times": {"this_property": ["r²SCAN+rVV10 single point with band energies, 5 runs (14 atoms, 48 k-points): from 10 s (bands at 72 k-points) to 20 s (bands at 285 k-points) on 16 vCPUs (AMD EPYC), summing to 73 s.", "BoltzTraP2, band interpolation and Boltzmann transport (14 atoms, 4 bands, 573 irreducible k-points): 9 s on 4 vCPUs (AMD EPYC).", "Together these used 20 vCPU-minutes."]}}